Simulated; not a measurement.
{"formula": "Y5Ni2In4", "space_group": "Pbam", "property": "plasma frequency and Fermi velocity", "method": {"name": "r²SCAN", "program": "The DFT code and BoltzTraP2 26.3.1", "known_error": "In our tests on 28 metals, its plasma frequencies missed the measured ones by 13% in the median and were mostly too high, most of all in the magnets Fe and FeSn, at 1.7 and 2.6 times the measured."}, "notes": ["BoltzTraP2 interpolated the bands from 528 irreducible k-points. The sums over the Fermi surface are at 300 K, without spin–orbit coupling. The plasma frequency is Drude's, unscreened. All electrons are taken to have one mean free path λ, which isn't calculated. Correlations that make electrons heavier are left out."], "structure": {"cell": {"a": 7.958, "b": 17.893, "c": 3.608}, "sites": [["Y", "2a", 0, 0, 0], ["Y", "4g", 0.1151, 0.4129, 0], ["Y", "4g", 0.2428, 0.2216, 0], ["Ni", "4h", 0.0216, 0.3045, 0.5], ["In", "4h", 0.0744, 0.8473, 0.5], ["In", "4h", 0.2076, 0.5705, 0.5]], "relaxed_in": "r²SCAN", "starting_structure": "a calculated one from the Materials Cloud three-dimensional crystals database, as copied in the data set Massive Atomic Diversity"}, "values": {"plasma_frequency_eV": 2.89, "rms_fermi_velocity_1e5_m_per_s": 3.43, "resistivity_times_mean_free_path_1e-16_ohm_m2": 22.6, "lowest_plasma_frequency_eV": 1.64, "highest_plasma_frequency_eV": 4.06, "resistivity_times_mean_free_path_along_best_axis_1e-16_ohm_m2": 13.1, "resistivity_times_mean_free_path_along_worst_axis_1e-16_ohm_m2": 55.0}, "ground_state": {"method": "r²SCAN", "program": "dft", "energy_above_hull_meV_per_atom": 3, "magnetic_order": "none"}, "notes_on_the_results": {"notes": ["The plasma frequency is 4.06 eV along c, 2.42 along a and 1.64 along b, with a root mean square of 2.89.", "The resistivity times λ is 13.1 × 10⁻¹⁶ Ω m² along c, 26.3 along a and 55.0 along b, with a harmonic mean of 22.6."]}, "run_times": {"this_property": ["r²SCAN single point with band energies, 7 runs (22 atoms, 96 k-points): from 25 s (bands at 40 k-points) to 69 s (bands at 528 k-points) on 16 vCPUs (AMD EPYC), summing to 5.5 min.", "BoltzTraP2, band interpolation and Boltzmann transport, 4 runs (22 atoms, 14 bands): from 3 s (40 irreducible k-points) to 5 s (528 irreducible k-points) on 4 vCPUs (AMD EPYC), summing to 15 s.", "Together these used 88 vCPU-minutes."]}}